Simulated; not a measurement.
{"formula": "Dy2Re3Si5", "space_group": "P4/mnc", "property": "orbital make-up of the electronic states", "method": {"name": "r²SCAN, with Löwdin's projections of the states", "program": "our DFT code", "known_error": "In our tests on 61 crystals, our DFT code and VASP agreed within 0.05 eV on a centre and 1 point on a share nine times in ten, but another choice of orbitals often changes a share by 10 to 60% of itself, and typically moves a centre by 0.1 eV, or by 0.3 for an early metal's d and 0.7 for a metal's p."}, "notes": ["Our DFT code projects the states on free atoms' orbitals, made orthogonal by Löwdin's method, and our own script averages over energy, so counts and shares are approximate.", "A shell's centre is the mean energy of the middle 80% of its filled states, over all its element's atoms, and its marks are the means around their 10% and 90% points. Its count includes its share of the bonds, so a formally empty shell has one too.", "Energies are from the Fermi level, and states are counted down to −12 eV, or −17 for Dy 5d and Si 3p. A shell may have gaps between its marks, so its centre is a mean and needn't be a level. Weight in a distant band can pull a mark far out, and the centre too.", "Densities of states are of both spins, and are converged to about 5%, except beside narrow peaks and in dips. Those at the Fermi level are averaged over about 0.1 eV, so beside a steep edge they take in its tail.", "The rest of the states lies in shells that aren't named, such as most elements' outer s, or in no orbital, as between the atoms. Most metals' empty p shells aren't projected on, so their neighbours' counts and shares take in part of that weight.", "The d shell of Dy is wide enough to take in part of the neighbours' states, so its weight in the filled states and at the Fermi level can be too high.", "These states are calculated without spin–orbit coupling, which would split Re 5d.", "The remaining notes are on the crystal's structure and ground state.", "Dy is calculated as trivalent, with its 4f electrons held in the core, so their moment and levels are left out. Its PAW file is pslibrary's, regenerated with an added f projector that was set by agreement with VASP.", "The ground state's values with spin–orbit coupling are our DFT code's without it, plus the changes that VASP finds in r²SCAN, since our DFT code can't add it with our PAW files that hold 4f electrons in the core."], "structure": {"cell": {"a": 10.942, "c": 5.502}, "sites": [["Dy", "8h", 0.0781, 0.2376, 0], ["Re", "4d", 0, 0.5, 0.25], ["Re", "8h", 0.3527, 0.6243, 0], ["Si", "4e", 0, 0, 0.2465], ["Si", "8g", 0.1721, 0.6721, 0.25], ["Si", "8h", 0.1859, 0.4736, 0]], "relaxed_in": "r²SCAN", "starting_structure": "a calculated one from the Materials Project"}, "values": {"filled_shells": {"Dy 5d": {"electrons_per_atom": 2.3, "centre_eV": -3.08, "lower_mark_eV": -8.0, "upper_mark_eV": -0.7}, "Re 5d": {"electrons_per_atom": 6.3, "centre_eV": -2.85, "lower_mark_eV": -6.2, "upper_mark_eV": -0.8}, "Si 3p": {"electrons_per_atom": 2.7, "centre_eV": -4.13, "lower_mark_eV": -8.2, "upper_mark_eV": -1.3}}, "states_at_the_fermi_level_per_eV_per_atom": 0.36, "mean_states_per_eV_per_atom_in_ranges_from_the_fermi_level": {"−1.5 to 0 eV": 0.55, "−0.3 to 0 eV": 0.34, "0 to 0.3 eV": 0.41, "0 to 1.5 eV": 0.36}, "shares_at_the_fermi_level_percent": {"Re 5d": 53, "Dy 5d": 20, "Si 3p": 18, "the rest": 9}, "states_at_the_fermi_level_per_eV_per_atom_of_its_element": {"Dy 5d": 0.36, "Re 5d": 0.64, "Si 3p": 0.13}}, "ground_state": {"method": "r²SCAN", "program": "our DFT code", "energy_above_hull_meV_per_atom": 0, "magnetic_order_without_4f_moments": "none"}, "notes_on_the_results": {"notes": ["Within 1.5 eV of the Fermi level the density of states, per eV and atom and averaged over about 0.1 eV, is highest (0.84) at −1.35 eV. Within 1.5 eV of the Fermi level it is lowest (0.17) at +1.30 eV."]}, "run_times": {"this_property": ["Our DFT code, r²SCAN single point with density of states (40 atoms, 112 k-points, 432-point k-mesh for the density of states): 2.1 min on 16 vCPUs (AMD EPYC)."]}}